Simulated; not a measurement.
{"formula": "Pd2Ge", "space_group": "P-62m", "property": "phonon spectrum", "method": {"name": "harmonic phonons by finite displacements in r²SCAN", "program": "The DFT code for the forces and phonopy 4.13 for the interpolation, with our own scripts for the force constants and sums", "known_error": "In our tests on crystals that r²SCAN makes metals without moments, the entropy at 298 K was typically 2% from the measured one and at worst 13% too low (13 crystals), the highest optical frequency at Γ, without any longitudinal shift, typically 4% and at worst 14% (14), and the zone's boundary wasn't tested."}, "notes": ["The force constants are from frozen waves at 4 distinct wavevectors, on a superlattice that is at least 7 Å across.", "The electrons are smeared by 0.15 eV, which weakens any anomaly that comes from the Fermi surface.", "On a superlattice under 10 Å across the displacements may be off by 5% or more, since it has few of the long waves on which they rest.", "The sums over the modes are given whether or not the crystal survives to each temperature, and leave out anharmonicity, thermal expansion and the electrons' part.", "The k-points can move a metal's low modes far: in our tests a denser mesh raised one by half in one metal, and made a large imaginary one real in another.", "An instability that the Fermi surface causes between the calculated wavevectors could be missed, as could a weak one to a uniform strain.", "The Debye temperature is that of a Debye spectrum with the same mean frequency, and can lie far from the usual one, which rests on the sound waves.", "The dispersion's lines are in the reciprocal axes of the conventional cell, and run from Γ up to the wave that doubles the primitive cell. A point with * is interpolated, which is least sure for the lowest branches, and can make a real mode imaginary. On a superlattice under 10 Å across, a low mode with * can be off by half or more, as one was in our test of HfVGe."], "caution": "The crystal's structure or ground state is in some doubt; see the notes after the results.", "structure": {"cell": {"a": 6.66, "c": 3.526}, "sites": [["Pd", "3f", 0.3935, 0, 0], ["Pd", "3g", 0.7333, 0, 0.5], ["Ge", "1a", 0, 0, 0], ["Ge", "2d", "1/3", "2/3", 0.5]], "relaxed_in": "r²SCAN", "starting_structure": "a calculated one from the Materials Project"}, "values": {"has_imaginary_modes": false, "highest_frequency_cm-1": 267, "optical_frequencies_at_gamma_cm-1": [55, 77, 80, 80, 85, 109, 115, 115, 117, 117, 138, 138, 150, 159, 159, 168, 190, 209, 209, 219, 219, 234, 234, 237], "frequencies_at_zone_boundary_cm-1": {"L": [34, 42, 70, 73, 77, 84, 86, 103, 103, 103, 108, 116, 119, 129, 130, 140, 153, 167, 178, 178, 208, 213, 217, 218, 220, 221, 267], "A": [41, 41, 64, 71, 71, 101, 101, 105, 105, 112, 119, 130, 130, 130, 135, 135, 143, 146, 154, 161, 214, 214, 217, 217, 230, 230, 264], "M": [42, 51, 67, 67, 68, 78, 81, 81, 98, 106, 109, 115, 134, 139, 142, 142, 149, 159, 163, 168, 217, 220, 225, 231, 234, 235, 239]}, "dispersion_cm-1": {"(ζ, 0, 0)": {"ζ = 0": [0, 0, 0, 55, 77, 80, 80, 85, 109, 115, 115, 117, 117, 138, 138, 150, 159, 159, 168, 190, 209, 209, 219, 219, 234, 234, 237], "ζ = 1/4*": [27, 37, 54, 59, 78, 80, 82, 86, 92, 108, 110, 112, 127, 135, 144, 153, 155, 157, 165, 176, 213, 215, 224, 227, 233, 235, 236], "ζ = 1/2": [42, 51, 67, 67, 68, 78, 81, 81, 98, 106, 109, 115, 134, 139, 142, 142, 149, 159, 163, 168, 217, 220, 225, 231, 234, 235, 239]}, "(ζ, ζ, 0)": {"ζ = 0": [0, 0, 0, 55, 77, 80, 80, 85, 109, 115, 115, 117, 117, 138, 138, 150, 159, 159, 168, 190, 209, 209, 219, 219, 234, 234, 237], "ζ = 1/3*": [37, 61, 61, 72, 72, 77, 79, 79, 100, 100, 109, 129, 135, 136, 136, 155, 155, 156, 156, 158, 217, 223, 223, 233, 233, 235, 242], "ζ = 1/2": [42, 51, 67, 67, 68, 78, 81, 81, 98, 106, 109, 115, 134, 139, 142, 142, 149, 159, 163, 168, 217, 220, 225, 231, 234, 235, 239]}, "(0, 0, ζ)": {"ζ = 0": [0, 0, 0, 55, 77, 80, 80, 85, 109, 115, 115, 117, 117, 138, 138, 150, 159, 159, 168, 190, 209, 209, 219, 219, 234, 234, 237], "ζ = 1/4*": [50, 50, 57, 76, 76, 81, 86, 86, 103, 111, 115, 115, 119, 135, 135, 145, 154, 154, 162, 181, 211, 211, 216, 216, 232, 232, 251], "ζ = 1/2": [41, 41, 64, 71, 71, 101, 101, 105, 105, 112, 119, 130, 130, 130, 135, 135, 143, 146, 154, 161, 214, 214, 217, 217, 230, 230, 264]}}, "density_of_states": {"bin_width_cm-1": 20, "percent_of_modes": [0, 3, 7, 9, 11, 14, 11, 11, 7, 1, 11, 12, 2, 1]}, "mean_frequency_cm-1": 139, "mean_frequency_by_element_cm-1": {"Pd": 125, "Ge": 168}, "debye_temperature_of_the_mean_frequency_K": 267, "widest_gap_cm-1": 18, "branch_groups": [{"branches": 20, "range_cm-1": [0, 190], "kinetic_energy_percent": {"Pd": 78, "Ge": 22}}, {"branches": 7, "range_cm-1": [208, 267], "kinetic_energy_percent": {"Ge": 67, "Pd": 33}}], "zero_point_energy_meV_per_atom": 25.9, "vibrational_free_energy_meV_per_atom": {"50 K": 25, "100 K": 20, "200 K": -3, "298 K": -38, "600 K": -188, "1000 K": -446}, "vibrational_entropy_J_per_K_mol_atoms": {"50 K": 5.2, "100 K": 14.7, "200 K": 29.0, "298 K": 38.3, "600 K": 55.4, "1000 K": 68.0}, "isochoric_heat_capacity_J_per_K_mol_atoms": {"50 K": 9.5, "100 K": 17.8, "200 K": 22.7, "298 K": 23.9, "600 K": 24.7, "1000 K": 24.8}, "isochoric_specific_heat_at_298_K_J_per_g_K": 0.251, "mean_on_site_force_constant_N_per_m": {"Pd": 116, "Ge": 139}, "rms_displacement_along_one_axis_at_298_K_Å": {"Pd": 0.098, "Ge": 0.092}, "rms_displacement_along_one_axis_at_0_K_Å": {"Pd": 0.04, "Ge": 0.042}, "rms_displacement_by_axis_at_298_K_Å": {"Pd": {"c": 0.096, "perpendicular to c": 0.099}, "Ge": {"c": 0.107, "perpendicular to c": 0.083}}}, "ground_state": {"method": "r²SCAN", "program": "dft", "energy_above_hull_meV_per_atom": 0, "magnetic_order": "none"}, "notes_on_the_results": {"notes": ["The zone's boundary is listed only where a wave doubles the cell. The softest mode there has 78% of its kinetic energy on Pd and 22% on Ge. Pd moves furthest.", "The remaining notes are on the crystal's structure and ground state.", "Learned potentials relaxed some other structures of this formula and put them higher, and DFT didn't calculate them, so one may still be lower."]}, "run_times": {"this_property": ["r²SCAN single point (9 atoms, 576 k-points): 33 s on 4 vCPUs (Intel Xeon).", "r²SCAN single point, 28 runs: from 22 s (9 atoms, 576 k-points) to 2.0 min (18 atoms, 288 k-points) on 16 vCPUs, summing to 24 min.", "phonopy, phonon spectrum and thermal properties from given force constants (9 atoms): 2 s on 4 vCPUs (AMD EPYC).", "phonopy, phonon density of states from given force constants (9 atoms): 2 s on 4 vCPUs (AMD EPYC).", "phonopy, phonon dispersion from given force constants (9 atoms): 1 s on 4 vCPUs (AMD EPYC).", "Together these used 6.5 vCPU-hours."]}}